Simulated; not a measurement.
{"film": "amorphous TiO₂", "guest": "K", "charge": "+1", "method": "Plane-wave PAW DFT in our DFT code, at Γ, in fixed periodic cells with one added atom of the guest. Many starts were proposed by a learned potential, and r²SCAN found every structure here, with a cutoff of 330 eV, coarse grids and a held total spin. Energies are single points at those structures, with a free spin and the program's search for lower electronic states, in r²SCAN, r²SCAN+rVV10 and PBEsol at 570 eV, and in HSE06 and DD-PBE0 at 510 eV. (The cutoffs are smooth, and the program's warnings quote their upper ends, 10% higher.) Another method may prefer another site, spin or path than r²SCAN's. DD-PBE0 is PBE0 with 1/ε∞ of exact exchange, here 0.18. A full shell with a wide gap was tested for a magnetic state only in r²SCAN. There is no spin–orbit coupling, and no thermal or zero-point term. A cell's highest filled and lowest empty Kohn–Sham levels are given where they lie at the guest, shifted for its images, which can put them outside the gap.", "cells": "The film is modelled by 6 periodic cells, with no surface, which were chosen from 8 for a low energy and a wide gap. First the learned potential PET-MAD-S 1.6 quenched them from the melt at a median rate of about 50 K/ps, with springs to keep hot anions from pairing. r²SCAN, in an earlier build of our DFT code, then aged each by keeping whichever of over 100 local disturbances lowered it, and r²SCAN+rVV10 relaxed it to zero stress. This record uses 3 of them.", "check_against_measurements": "This film and charge haven't been checked. In the method's main check, which it missed, singly charged ions' barriers in SiO₂ and As₂Se₃ were about a quarter too low. Six looser comparisons were from 56% too low to 31% too high, and four disputed or doubtful measurements were missed by factors of 2 to 9.", "known_errors": "Cells' barriers scatter by a median 21% of their mean. A missed chain leaves a barrier too high, and a missed site too low. Searched twice as hard from another seed, 11 barriers under 2.8 eV moved by a mean of 7% (37% at worst). Higher ones are usually too high: 11 moved by a mean of 12% (39% at worst), mostly downwards. The RPA, at r²SCAN's structures, differed from 113 full shells' barriers by a mean of 4%, and VASP's r²SCAN from 14 barriers by 1%. In cells four times as large, 9 barriers at charge +1 moved by a mean of 1.4%, and 3 other saddles weren't found again. Real films have rarer and deeper traps, and other defects, than a few small cells do.", "film_alone": {"atoms_in_a_cell": {"O": 72, "Ti": 36}, "density_g_per_cm3": 3.83, "r²SCAN_permittivity_at_Γ_as_a_median_of_three_cells": {"static": 33.0, "optical": 5.44}, "gap_at_Γ_eV": {"r²SCAN": 3.01, "r²SCAN+rVV10": 3.01, "PBEsol": 2.63, "HSE06": 4.2, "DD-PBE0": 4.3}}, "definitions": "A cell's barrier is the highest top on the lowest chain of hops found that takes the guest from its lowest site to a site at least 10 Å away, and counts from the lowest site. The search, in r²SCAN, pulled the guest from the low sites in many directions, ran elastic bands between some of them, converged the saddles that mattered, and relaxed to both sides of each. The other methods were run only at the first site and r²SCAN's one or two highest tops, so they can miss their own highest. It's that atom's own barrier, with no field and no other defect. The charge is the whole cell's, and the barrier has no correction for its images. The film's strain energy is that of its atoms as they stand, with the guest taken away, over the untouched film. Its lasting change compares the last site with the first, each emptied and relaxed. Two of the film's atoms count as bonded up to 0.33 Å over their covalent radii's sum, unless both are Si, Ge, B or P and they share two or more N, O or C neighbours. A bond is listed as broken or made only if their distance also changes by over 0.5 Å, and a metal's contacts with metals, Si or Ge aren't listed.", "this_charge's_mean_energy_over_the_stablest_at_mid-gap_eV": {"r²SCAN": 0.0, "HSE06": 0.0}, "mean_barrier_eV": {"r²SCAN": 3.32, "r²SCAN+rVV10": 3.32, "PBEsol": 2.94, "HSE06": 3.37, "DD-PBE0": 3.33}, "methods_spread_percent_of_r²SCAN's": 13, "methods_agree_on_the_cells'_order": true, "rates": {"about": "log₁₀ of the rate a second of such a move, from each method's mean barrier, with an assumed prefactor of 10¹³ a second, no field, and the film and the charge unchanged. An error of 0.2 eV is 1.5 powers of ten at 400 °C.", "100 °C": {"r²SCAN": -31.8, "r²SCAN+rVV10": -31.8, "PBEsol": -26.7, "HSE06": -32.5, "DD-PBE0": -32.0, "r²SCAN's_slowest_and_fastest_cells": [-43.0, -20.1]}, "400 °C": {"r²SCAN": -11.9, "r²SCAN+rVV10": -11.9, "PBEsol": -9.0, "HSE06": -12.2, "DD-PBE0": -11.9, "r²SCAN's_slowest_and_fastest_cells": [-18.1, -5.3]}}, "by_cell": {"cell 1": {"search": "3 paths that a learned potential proposed, 185 pulls and 8 bands met 73 sites and 21 converged saddles, in 8,162 force calls, of which the last 4,603 gained little or nothing.", "barrier_eV": {"r²SCAN": 4.15, "r²SCAN+rVV10": 4.11, "PBEsol": 3.71, "HSE06": 4.43, "DD-PBE0": 4.28, "RPA on r²SCAN's orbitals, at Γ only, with a screening cutoff of 400 eV": 4.21}, "r²SCAN": {"lowest_site": {"film's_bonds_changed": {"broken": {"Ti–O": 4}, "made": {"Ti–O": 5}}, "neighbours_Å": "O 2.45, O 2.56, O 2.61, O 2.73, O 2.90, O 2.94, O 3.00", "guest's_Bader_charge_e": 0.87, "cell's_moment_μB": 0, "film's_strain_energy_eV": 0.41, "atoms_within_3.6_Å_of_the_guest_xyz": "O -0.73 -0.49 -2.29; O 0.53 -1.46 2.04; O 1.96 1.70 -0.26; O 0.36 1.18 2.44; O -0.49 2.78 0.69; O -2.04 -0.94 1.90; O -2.87 0.87 0.15; O 2.86 -0.29 -1.66; Ti -0.28 -0.42 3.29; O 3.00 -0.46 1.51; O -1.59 2.43 -1.84; O 2.01 -2.83 0.07; Ti 2.17 -2.11 1.74; Ti -0.59 -2.19 -2.73; Ti 1.06 3.42 -0.02; Ti 3.12 1.32 1.22"}, "highest_top": {"distance_from_the_lowest_site_Å": 3.3, "film's_bonds_changed_since_then": {"broken": {"Ti–O": 7}, "made": {"Ti–O": 10}}, "neighbours_Å": "O 2.33, O 2.44, O 2.50, O 2.55, O 2.58, Ti 2.71, O 2.77, O 2.80", "guest's_Bader_charge_e": 0.81, "cell's_moment_μB": 0, "film's_strain_energy_eV": 2.77, "atoms_within_3.6_Å_of_the_guest_xyz": "O -0.40 -2.00 -1.12; O -0.75 2.27 -0.47; O 2.11 -1.36 0.09; O -1.52 -1.49 1.39; O 1.21 1.21 1.92; Ti 0.63 2.53 0.75; O 2.01 1.84 -0.50; O -1.77 0.96 1.95; Ti -2.77 -0.24 0.88; Ti 1.00 -2.80 -0.50; Ti 3.13 0.26 -0.67; O -3.01 -1.11 -0.98; O 2.47 -0.29 -2.27; Ti -1.83 -1.85 -2.34"}, "hops": [{"top_eV": 4.15, "neighbours_at_the_top_Å": "O 2.33, O 2.44, O 2.50, O 2.55, O 2.58, Ti 2.71, O 2.77, O 2.80", "next_site_eV": 3.16, "neighbours_there_Å": "O 2.31, O 2.41, O 2.51, O 2.56, O 2.74, O 2.74, O 2.83, O 2.96, O 3.01, O 3.17", "guest_moves_Å": 4.8, "film's_largest_move_Å": 0.9, "lesser_sites_passed": 3}, {"top_eV": 3.65, "neighbours_at_the_top_Å": "O 2.33, O 2.33, O 2.43, O 2.54, O 2.56, O 2.61, O 2.70, O 2.90, O 3.08", "next_site_eV": 3.49, "neighbours_there_Å": "O 2.30, O 2.38, O 2.41, O 2.42, O 2.54, O 2.58, O 2.63, O 2.70", "guest_moves_Å": 1.1, "film's_largest_move_Å": 0.9, "lesser_sites_passed": 2}, {"top_eV": 3.83, "neighbours_at_the_top_Å": "O 2.26, O 2.33, O 2.39, O 2.43, O 2.46, O 2.56, O 2.56, O 2.68, Ti 2.79", "next_site_eV": 1.94, "neighbours_there_Å": "O 2.45, O 2.49, O 2.50, O 2.54, O 2.54, O 2.73, O 2.75, Ti 2.84, O 2.87, O 2.99", "guest_moves_Å": 2.5, "film's_largest_move_Å": 1.1, "lesser_sites_passed": 1}, {"top_eV": 3.75, "neighbours_at_the_top_Å": "O 2.54, O 2.55, O 2.55, O 2.59, O 2.59, O 2.61, O 2.63, Ti 2.83, Ti 2.87, O 2.94, O 2.94, O 3.20", "next_site_eV": 3.35, "neighbours_there_Å": "O 2.41, O 2.57, O 2.62, O 2.72, O 2.75, O 2.79, O 2.83, Ti 2.91, O 2.92, O 2.96, Ti 2.99, O 3.15, O 3.27", "guest_moves_Å": 0.8, "film's_largest_move_Å": 2.1, "lesser_sites_passed": 3}, {"top_eV": 3.55, "neighbours_at_the_top_Å": "O 2.37, O 2.50, O 2.51, O 2.58, Ti 2.74, O 2.84, O 2.93, O 2.98, O 3.27", "next_site_eV": 3.5, "neighbours_there_Å": "O 2.37, O 2.44, O 2.47, O 2.55, O 2.68, O 2.84, Ti 2.88, O 3.12, O 3.13", "guest_moves_Å": 1.7, "film's_largest_move_Å": 0.6}], "film's_bonds_changed_at_the_end": {"broken": {"Ti–O": 6}, "made": {"Ti–O": 9}}, "lasting_change_in_the_film_eV": 1.62}}, "cell 2": {"search": "4 paths that a learned potential proposed, 259 pulls and 9 bands met 57 sites and 26 converged saddles, in 8,327 force calls, of which the last 4,769 gained little or nothing.", "barrier_eV": {"r²SCAN": 3.37, "r²SCAN+rVV10": 3.39, "PBEsol": 2.96, "HSE06": 3.25, "DD-PBE0": 3.28}, "r²SCAN": {"lowest_site": {"film's_bonds_changed": "none", "neighbours_Å": "O 2.65, O 2.65, O 2.65, O 2.70, O 2.78, O 2.96, O 3.02", "guest's_Bader_charge_e": 0.87, "cell's_moment_μB": 0, "film's_strain_energy_eV": 0.34, "atoms_within_3.6_Å_of_the_guest_xyz": "O -0.71 -0.46 -2.50; O -1.16 -0.17 2.37; O 1.52 2.16 0.12; O -2.02 -1.75 -0.39; O 2.64 -0.65 -0.58; O -1.95 2.08 0.78; O 2.24 0.65 1.92; Ti 3.05 1.02 0.10; Ti -1.41 -2.13 -2.06; O -1.44 2.26 -2.01; O 0.35 -2.85 -1.78; Ti -1.88 1.44 2.49; O 1.38 -1.64 2.88; O -0.11 2.32 2.74"}, "highest_top": {"distance_from_the_lowest_site_Å": 8.4, "film's_bonds_changed_since_then": {"broken": {"Ti–O": 2}, "made": {"Ti–O": 1}}, "neighbours_Å": "O 2.31, O 2.35, O 2.38, O 2.53, O 2.56, O 2.85", "guest's_Bader_charge_e": 0.81, "cell's_moment_μB": 0, "film's_strain_energy_eV": 2.08, "atoms_within_3.6_Å_of_the_guest_xyz": "O 1.99 -0.41 -1.08; O -0.26 -0.09 2.34; O -2.27 -0.66 0.29; O 0.09 1.71 -1.86; O 1.95 1.37 0.95; Ti 1.90 1.37 -1.59; O -1.23 -0.34 -2.55; Ti -1.72 -1.21 1.98; Ti -2.63 0.06 -1.28; O 2.47 -1.79 1.15; O -2.62 1.83 -0.82; Ti 2.77 0.02 1.81; O -0.90 -2.76 1.69"}, "hops": [{"top_eV": 3.15, "neighbours_at_the_top_Å": "O 2.35, O 2.45, O 2.49, O 2.59, O 2.66, O 2.73, Ti 2.73, O 2.96, O 3.08, O 3.27", "next_site_eV": 0.94, "neighbours_there_Å": "O 2.42, O 2.49, O 2.51, O 2.55, O 2.56, O 2.60, O 2.61, O 2.88", "guest_moves_Å": 6.9, "film's_largest_move_Å": 0.3}, {"top_eV": 3.37, "neighbours_at_the_top_Å": "O 2.31, O 2.35, O 2.38, O 2.53, O 2.56, O 2.85", "next_site_eV": 0.13, "neighbours_there_Å": "O 2.62, O 2.65, O 2.66, O 2.71, O 2.78, O 2.91, O 3.20", "guest_moves_Å": 4.7, "film's_largest_move_Å": 0.5}], "film's_bonds_changed_at_the_end": {"broken": {"Ti–O": 1}, "made": {"Ti–O": 1}}, "lasting_change_in_the_film_eV": 0.0}}, "cell 3": {"search": "4 paths that a learned potential proposed, 304 pulls and 19 bands met 93 sites and 21 converged saddles, in 10,468 force calls, of which the last 3,773 gained little or nothing.", "barrier_eV": {"r²SCAN": 2.45, "r²SCAN+rVV10": 2.45, "PBEsol": 2.15, "HSE06": 2.43, "DD-PBE0": 2.43}, "r²SCAN": {"lowest_site": {"film's_bonds_changed": {"broken": {"Ti–O": 1}, "made": {"Ti–O": 1}}, "neighbours_Å": "O 2.42, O 2.56, O 2.61, O 2.66, O 2.71, O 2.86, O 2.96, O 3.03, O 3.12, O 3.22", "guest's_Bader_charge_e": 0.83, "cell's_moment_μB": 0, "film's_strain_energy_eV": 0.57, "atoms_within_3.6_Å_of_the_guest_xyz": "O -0.05 1.95 1.44; O -0.84 -2.32 -0.68; O -0.94 -0.43 -2.40; O 0.23 -2.02 1.71; O 1.86 -0.06 -1.97; O -2.09 1.90 -0.49; O -2.37 -0.97 1.49; O 2.66 -0.64 1.30; O 2.82 1.32 -0.08; Ti -1.41 -2.63 1.09; O 0.72 2.99 -0.96; Ti 3.18 -0.58 -0.58; Ti -0.66 3.22 0.24; Ti 0.74 -1.11 -3.04; O 2.33 -2.31 -0.52; Ti -2.21 1.06 -2.27; Ti 2.50 1.23 1.86; O 1.19 0.70 3.09; O -3.17 -0.50 -1.29; Ti 1.96 -2.48 1.42; Ti -2.21 -2.09 -1.78"}, "highest_top": {"distance_from_the_lowest_site_Å": 6.2, "film's_bonds_changed_since_then": {"broken": {"Ti–O": 4}, "made": {"Ti–O": 8}}, "neighbours_Å": "O 2.35, O 2.40, O 2.41, O 2.48, O 2.51, O 2.69, Ti 2.81, O 3.09", "guest's_Bader_charge_e": 0.82, "cell's_moment_μB": 0, "film's_strain_energy_eV": 2.63, "atoms_within_3.6_Å_of_the_guest_xyz": "O 1.08 1.73 -1.18; O -1.44 1.80 0.68; O -0.40 -0.20 2.36; O -1.43 -1.40 -1.46; O 1.43 -1.80 -1.00; O -0.27 -2.51 0.93; Ti -0.15 -2.65 -0.94; Ti -0.06 2.97 0.29; O 3.04 0.36 0.40; Ti 0.52 -1.68 2.86; Ti 2.93 -1.69 0.11; O 2.21 -1.77 1.92; O 0.47 2.59 2.24; O -2.02 1.26 -2.54; Ti 2.76 1.99 -0.79; O -2.95 -1.47 1.26; Ti -2.19 -0.68 2.69"}, "hops": [{"top_eV": 1.95, "neighbours_at_the_top_Å": "O 2.31, O 2.39, O 2.50, O 2.60, O 2.65, O 2.76", "next_site_eV": 0.38, "neighbours_there_Å": "O 2.37, O 2.45, O 2.60, O 2.70, O 2.74, O 2.78, O 2.78, O 3.00, Ti 3.06, O 3.09, O 3.19", "guest_moves_Å": 4.2, "film's_largest_move_Å": 0.9}, {"top_eV": 1.91, "top_is": "the highest point of a pull or a band, as no saddle converged", "neighbours_at_the_top_Å": "O 2.40, O 2.44, O 2.50, O 2.58, O 2.62, O 2.75, O 2.84, O 3.26", "next_site_eV": 0.81, "neighbours_there_Å": "O 2.34, O 2.45, O 2.48, O 2.60, O 2.77, O 2.79, O 2.91, O 3.04, O 3.05, O 3.18", "guest_moves_Å": 0.1, "film's_largest_move_Å": 0.9, "lesser_sites_passed": 1}, {"top_eV": 2.45, "neighbours_at_the_top_Å": "O 2.35, O 2.40, O 2.41, O 2.48, O 2.51, O 2.69, Ti 2.81, O 3.09", "next_site_eV": 0.96, "neighbours_there_Å": "O 2.38, O 2.41, O 2.54, O 2.54, O 2.57, O 2.93, O 3.04, O 3.07, O 3.17", "guest_moves_Å": 4.5, "film's_largest_move_Å": 1.4}, {"top_eV": 2.36, "neighbours_at_the_top_Å": "O 2.29, O 2.41, O 2.42, O 2.62, O 2.63, O 2.86, O 3.03, O 3.13, O 3.18", "next_site_eV": 1.55, "neighbours_there_Å": "O 2.48, O 2.48, O 2.48, O 2.55, O 2.65, O 2.70, O 2.89, O 2.91, O 3.00", "guest_moves_Å": 3.7, "film's_largest_move_Å": 1.5, "lesser_sites_passed": 2}, {"top_eV": 1.83, "neighbours_at_the_top_Å": "O 2.47, O 2.47, O 2.47, O 2.52, O 2.61, O 2.71, O 2.75, O 3.01, O 3.06", "next_site_eV": 0.98, "neighbours_there_Å": "O 2.40, O 2.43, O 2.48, O 2.48, O 2.50, O 2.55, O 2.66", "guest_moves_Å": 0.4, "film's_largest_move_Å": 1.7, "lesser_sites_passed": 1}, {"top_eV": 2.28, "neighbours_at_the_top_Å": "O 2.30, O 2.30, O 2.52, O 2.59, O 2.65, O 2.71, O 2.72, O 2.86, O 2.94", "next_site_eV": 0.83, "neighbours_there_Å": "O 2.43, O 2.49, O 2.49, O 2.63, O 2.66, O 2.75, O 2.78, O 2.80, O 2.97, O 3.02", "guest_moves_Å": 3.9, "film's_largest_move_Å": 0.9, "lesser_sites_passed": 1}], "film's_bonds_changed_at_the_end": {"broken": {"Ti–O": 1}, "made": {"Ti–O": 2}}, "lasting_change_in_the_film_eV": -0.1}}}, "doubts": ["Some of these results are doubtful; see the notes after them."], "notes_on_the_results": {"doubts": ["In cell 1 the guest leaves the film damaged, so a lower way probably exists, which may be a collective one."]}, "run_times": ["further relaxations at one charge, in r²SCAN at the searches' cutoff, in our DFT code, 3 runs (109 atoms): 961 to 1,538 s each on 8 vCPUs (AMD EPYC).", "a stretch of the search for hops, in r²SCAN at the searches' cutoff, in our DFT code, 10 runs (109 atoms): 899 to 8,231 s each on 8 vCPUs (AMD EPYC, Intel Xeon).", "searches for saddles and their ends with a learned potential, and not DFT, 6 runs (109 atoms): 448 to 705 s each on one shared H100.", "saddles from proposed paths, in r²SCAN at the searches' cutoff, in our DFT code, 3 runs (109 atoms): 1,919 to 2,414 s each on 8 vCPUs (Intel Xeon).", "single points in r²SCAN, with the search for lower states, in our DFT code, 10 runs (108 to 109 atoms): 112 to 563 s each on 8 vCPUs (AMD EPYC, Intel Xeon).", "single points in r²SCAN, then r²SCAN+rVV10, then PBEsol, with the search for lower states, in our DFT code, 7 runs (109 atoms): 81 to 379 s each on 8 vCPUs (AMD EPYC, Intel Xeon).", "single points in HSE06, then DD-PBE0, with the search for lower states, in our DFT code, 2 runs (109 atoms): 14 to 18 s each on one H200.", "relaxations of the film with the guest taken out, in r²SCAN at the searches' cutoff, in our DFT code, 3 runs (108 atoms): 180 to 450 s each on 4 vCPUs (AMD EPYC, Intel Xeon).", "single point with r²SCAN, then the RPA, in our DFT code, 2 runs (109 atoms): 39 to 41 s each on one H100.", "a stretch of the search for hops, in r²SCAN at the searches' cutoff, in our DFT code, 2 runs (109 atoms): 2,164 to 3,083 s each on 16 vCPUs (AMD EPYC).", "single points in HSE06, then DD-PBE0, with the search for lower states, in our DFT code, 4 runs (109 atoms): 171 to 454 s each on 16 vCPUs (AMD EPYC, Intel Xeon, Intel Xeon 6975P-C).", "single points in HSE06, then DD-PBE0, with the search for lower states, in our DFT code (109 atoms): 15 s on one H100.", "bands that could complete a lower chain, in r²SCAN at the searches' cutoff, in our DFT code (109 atoms): 21 s on one H100."]}